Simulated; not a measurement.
{"formula": "C20H34N4O4S2", "space_group": "P-1", "property": "orbital make-up of the electronic states", "method": {"name": "r²SCAN+rVV10, with Löwdin's projections of the states", "program": "our DFT code", "known_error": "In our tests on 61 crystals, our DFT code and VASP agreed within 0.05 eV on a centre and 1 point on a share nine times in ten, but another choice of orbitals often changes a share by 10 to 60% of itself, and typically moves a centre by 0.1 eV, or by 0.3 for an early metal's d and 0.7 for a metal's p."}, "notes": ["Our DFT code projects the states on free atoms' orbitals, made orthogonal by Löwdin's method, and our own script averages over energy, so counts and shares are approximate.", "A shell's centre is the mean energy of the middle 80% of its filled states, over all its element's atoms, and its marks are the means around their 10% and 90% points. Its count includes its share of the bonds, so a formally empty shell has one too.", "Energies are from the valence-band top, and states are counted down to −12 eV. A shell may have gaps between its marks, so its centre is a mean and needn't be a level. Weight in a distant band can pull a mark far out, and the centre too.", "The shares of the highest filled and the lowest empty state are means over any states that are degenerate with them. Those within 0.3 eV can differ, since a flatter band nearby can outweigh that state.", "The rest of the states lies in shells that aren't named, such as most elements' outer s, or in no orbital, as between the atoms.", "The remaining notes are on the crystal's structure and ground state.", "In a crystal of molecules, the gap in r²SCAN+rVV10 was typically 35 to 45% narrower than by G₀W₀ in our tests."], "caution": "Some of these results are doubtful; see the notes after them.", "structure": {"cell": {"a": 7.696, "b": 7.427, "c": 10.97, "alpha": 76.38, "beta": 83.64, "gamma": 66.33}, "sites": [["C", "2i", 0.0561, 0.183, 0.0666], ["C", "2i", 0.0811, 0.4619, 0.7116], ["C", "2i", 0.0911, 0.8495, 0.8357], ["C", "2i", 0.1053, 0.2623, 0.416], ["C", "2i", 0.2188, 0.4822, 0.6279], ["C", "2i", 0.2604, 0.0386, 0.0954], ["C", "2i", 0.288, 0.6952, 0.874], ["C", "2i", 0.3965, 0.0695, 0.9879], ["C", "2i", 0.4245, 0.3529, 0.6277], ["C", "2i", 0.4479, 0.7145, 0.788], ["H", "2i", 0.0179, 0.1722, 0.9758], ["H", "2i", 0.0468, 0.3375, 0.0551], ["H", "2i", 0.0581, 0.839, 0.7439], ["H", "2i", 0.0871, 1.0016, 0.8247], ["H", "2i", 0.1055, 0.3417, 0.7939], ["H", "2i", 0.2945, 0.5429, 0.8814], ["H", "2i", 0.2696, 0.0236, 0.5476], ["H", "2i", 0.2709, 0.8826, 0.1151], ["H", "2i", 0.3025, 0.0602, 0.1815], ["H", "2i", 0.3216, 0.696, 0.9682], ["H", "2i", 0.2724, 0.4023, 0.2343], ["H", "2i", 0.3526, 0.0486, 0.9021], ["H", "2i", 0.3856, 0.1052, 0.413], ["H", "2i", 0.3836, 0.2262, 0.969], ["H", "2i", 0.4517, 0.2175, 0.701], ["H", "2i", 0.4723, 0.3056, 0.5385], ["H", "2i", 0.5128, 0.4282, 0.6454], ["O", "2i", 0.3853, 0.4188, 0.1734], ["O", "2i", 0.4238, 0.8442, 0.6904], ["N", "2i", 0.0998, 0.3961, 0.3117], ["N", "2i", 0.263, 0.1047, 0.4588], ["S", "2i", 0.1156, 0.6955, 0.5104]], "relaxed_in": "r²SCAN+rVV10", "starting_structure": "a measured one from the Crystallography Open Database"}, "values": {"filled_shells": {"C 2p": {"electrons_per_atom": 2.8, "centre_eV": -5.31, "lower_mark_eV": -9.0, "upper_mark_eV": -2.5}, "H 1s": {"electrons_per_atom": 0.7, "centre_eV": -5.76, "lower_mark_eV": -10.0, "upper_mark_eV": -2.9}, "O 2p": {"electrons_per_atom": 4.7, "centre_eV": -4.62, "lower_mark_eV": -9.0, "upper_mark_eV": -1.9}, "N 2p": {"electrons_per_atom": 3.8, "centre_eV": -5.32, "lower_mark_eV": -10.0, "upper_mark_eV": -1.0}, "S 3p": {"electrons_per_atom": 3.9, "centre_eV": -3.79, "lower_mark_eV": -8.2, "upper_mark_eV": -1.6}}, "shares_within_0.3_eV_of_the_valence_band_top_percent": {"C 2p": 47, "N 2p": 39, "S 3p": 9, "H 1s": 4, "the rest": 2}, "shares_within_0.3_eV_of_the_conduction_band_bottom_percent": {"C 2p": 55, "S 3p": 12, "N 2p": 10, "H 1s": 7, "O 2p": 3, "the rest": 12}, "shares_of_the_highest_filled_state_percent": {"C 2p": 49, "N 2p": 35, "S 3p": 9, "H 1s": 4, "the rest": 2}, "shares_of_the_lowest_empty_state_percent": {"C 2p": 54, "S 3p": 12, "N 2p": 9, "H 1s": 9, "O 2p": 4, "the rest": 13}}, "ground_state": {"method": "r²SCAN+rVV10", "program": "our DFT code", "energy_above_hull_meV_per_atom": 118, "magnetic_order": "none"}, "notes_on_the_results": {"notes": ["What a shell has below the lowest energy that is counted, as in the 2s bands of N, O and F, is left out, so its count can be short. That limit may run through a band here, so the marks and centres of H 1s may depend on it.", "The remaining notes are on the crystal's structure and ground state.", "Its volume ends 8% smaller than in the measured structure from which it began. The calculation leaves out thermal and zero-point expansion."]}, "run_times": {"this_property": ["Our DFT code, r²SCAN+rVV10 single point with density of states (64 atoms, 48 k-points, 432-point k-mesh for the density of states): 2.3 min on 16 vCPUs (AMD EPYC)."]}}